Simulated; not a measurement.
{"material": "amorphous Al₀.₆Ta₀.₄O₁.₉ on monolayer MoS₂", "family": "amorphous insulators on monolayer channels", "design": {"channel": "MoS2", "host": "Al", "guest": "Ta", "share": 0.4, "nitrogen": 0}, "what": "one periodic stack of amorphous Al₀.₆Ta₀.₄O₁.₉ and monolayer MoS₂, with two interfaces", "formula": "Al24Mo12Ta16H8O80S24", "method": "A stack is periodic, with one perfect trigonal prismatic sheet of 12 formula units between the two faces of a film of the insulator. The film was melted and quenched alone by the learned potential PET-MAD, with every mass set to 25 u, and four hydrogens on each face, which extra anions balance (two H₂O in an oxide). Restraints kept it within 21 Å, the anions apart, and each hydrogen on an anion near its face. That potential, with D3's dispersion, laid the sheet on the film and set the stack's height. Then r²SCAN+rVV10 relaxed its atoms for up to about eight steps at Γ, and r²SCAN at one other k-point lined up the sheet and the film's middle by the potentials at their atoms. The insulator's edges are medians over 6 cells of the glass alone, which PET-MAD quenched and r²SCAN relaxed. They are from PBE0 with 1/ε∞ of exact exchange, in one snapshot of PET-MAD's zero-point and 300 K vibrations. The sheet is cut from the 2H crystal, as r²SCAN+rVV10 relaxes that. Its edges are the free sheet's in HSE06, each moved as spin–orbit coupling moves r²SCAN's. The code is our DFT code, but for the crystal, the spin–orbit shifts and the glass's ε∞, which are VASP's.", "check_against_measurements": {"summary": "This method failed its check, against 20 barriers for holes by photoemission on MoS₂ and WS₂ of one or more layers. A change of insulator was 1.31 eV off (root mean square), where 0.5 was allowed and predicting no change gives 1.28. The values were 1.0 eV off, and the worst, one each of TiO₂ and ZnO, 2.5 eV. Three changes of channel on silica were 0.95 eV off, against 0.57. Six conduction edges by internal photoemission were from 0.4 eV too low to 1.4 eV too high. These figures are from before hydrogen was tethered to the anions in the melt. The channel's gap, which the barrier for electrons subtracts, is unchecked, as are the density, the permittivity and the bonds.", "properties": {}}, "caveats": ["The barriers rest on the dipoles of the film's faces, which the potential and the assumed amount of hydrogen set, and the standard errors leave that out. The potential feels no long-range field, and nothing keeps a film unpolarised. So a stack's barriers are for the film's middle, between faces whose own can differ by 2 eV. An insulator that is grown on a sheet may meet it quite differently, and its screening of the sheet's gap isn't included.", "A stack has a gap if r²SCAN gives it over 0.3 eV at its one k-point. The others are averaged in, and the mean is unsound if they are the majority.", "By our own rule, a cell is partly crystallised if its cations' strongest Bragg peak is over half a perfect crystal's. Glassy ones have 0.15 to 0.4 of it, and some lie between.", "The hybrid's gaps of these glasses can miss those of real films by about 2 eV either way. Silica's is 9.9 eV against a measured 8.9 (Afanas'ev and Stesmans, 2000).", "The quick quench leaves defects in some films, such as molecules of water, or silicon with under four anions."], "against_photoemission": "This very pair wasn't compared. In the check's Al₂O₃ on monolayer MoS₂, the insulator's conduction edge over the channel's valence edge is 0.31 eV above one group's measured value, and the barrier for holes is 0.61 eV below one group's measured value. In the check's Al₂O₃ on multilayer MoS₂, the barrier for holes is within 0.1 eV of the median of 2 series of measurements (whose values span 0.0 eV). In the check's Al₀.₇₁Hf₀.₂₉O₁.₆₅ on multilayer MoS₂, the barrier for holes is 0.25 eV below one group's measured value. This design may miss by another amount.", "this_stack": {"electron_barrier_ev": 2.283, "hole_barrier_ev": 2.117, "r2scan_gap_at_one_k_point_ev": 2.101}, "mean_of_all_stacks": {"electron_barrier_ev": 1.763, "hole_barrier_ev": 2.636, "percent_with_a_gap": 100.0}, "partly_crystallised": false, "strongest_bragg_peak_of_the_cations": 0.194, "closest_pair_across_without_hydrogen": {"atoms": "S–Al", "angstrom": 2.68}, "hydrogens_on_no_anion": 0, "quench_ps": 14.1, "structure_from_learned_potential": {"lattice_angstrom": [[11.0, 0.0, 0.0], [-5.5, 9.526, 0.0], [0.0, 0.0, 27.125]], "sites_fractional": [["Mo", 0.1702, 0.6653, 0.0411], ["S", 0.8369, 0.3311, 0.9832], ["S", 0.8366, 0.3313, 0.0978], ["Mo", 0.3363, 0.9979, 0.0409], ["S", 0.0044, 0.6655, 0.9834], ["S", 0.0031, 0.665, 0.0981], ["Mo", 0.1696, 0.1646, 0.0409], ["S", 0.8369, 0.8316, 0.9835], ["S", 0.837, 0.8324, 0.0969], ["Mo", 0.3366, 0.4992, 0.0413], ["S", 0.0037, 0.1654, 0.9832], ["S", 0.0028, 0.1654, 0.0979], ["Mo", 0.5031, 0.8316, 0.0411], ["S", 0.1712, 0.4999, 0.9837], ["S", 0.1694, 0.4984, 0.0982], ["Mo", 0.5034, 0.3312, 0.0404], ["S", 0.1703, 0.9988, 0.9837], ["S", 0.1702, 0.9984, 0.0983], ["Mo", 0.669, 0.664, 0.0406], ["S", 0.3368, 0.3332, 0.984], ["S", 0.337, 0.3319, 0.0982], ["Mo", 0.8363, 0.9992, 0.0404], ["S", 0.5027, 0.6651, 0.9841], ["S", 0.5034, 0.6655, 0.0985], ["Mo", 0.6699, 0.1642, 0.0405], ["S", 0.3367, 0.8318, 0.9838], ["S", 0.3365, 0.8318, 0.0985], ["Mo", 0.837, 0.4983, 0.0406], ["S", 0.5029, 0.1641, 0.9833], ["S", 0.5037, 0.1651, 0.0978], ["Mo", 0.0047, 0.8319, 0.0407], ["S", 0.6705, 0.4983, 0.9831], ["S", 0.6692, 0.4975, 0.0975], ["Mo", 0.0037, 0.3319, 0.0406], ["S", 0.6688, 0.9974, 0.9832], ["S", 0.6701, 0.9988, 0.0979], ["O", 0.8157, 0.6225, 0.5925], ["Ta", 0.8107, 0.2728, 0.6304], ["O", 0.7154, 0.517, 0.7565], ["Ta", 0.8139, 0.4018, 0.5077], ["Al", 0.0865, 0.4117, 0.3142], ["O", 0.6986, 0.6742, 0.293], ["Al", 0.4041, 0.9277, 0.4256], ["O", 0.5373, 0.5936, 0.3741], ["O", 0.5469, 0.9947, 0.7453], ["O", 0.2064, 0.0015, 0.6985], ["Al", 0.8435, 0.4736, 0.378], ["Al", 0.9026, 0.2789, 0.7353], ["O", 0.2494, 0.8511, 0.7715], ["O", 0.0225, 0.9805, 0.3609], ["Al", 0.4528, 0.2958, 0.5224], ["O", 0.9443, 0.8206, 0.4577], ["O", 0.762, 0.7748, 0.7196], ["Ta", 0.5008, 0.9446, 0.6786], ["O", 0.3123, 0.7977, 0.6882], ["O", 0.2395, 0.3844, 0.6272], ["O", 0.2851, 0.1046, 0.7942], ["O", 0.9744, 0.9244, 0.7916], ["O", 0.1697, 0.9444, 0.8655], ["O", 0.0591, 0.7427, 0.6439], ["O", 0.515, 0.4046, 0.5793], ["Al", 0.6575, 0.3611, 0.7222], ["O", 0.8431, 0.9908, 0.5079], ["O", 0.5196, 0.1081, 0.423], ["Al", 0.3118, 0.1592, 0.7325], ["O", 0.2995, 0.3242, 0.529], ["Ta", 0.8314, 0.709, 0.769], ["O", 0.1675, 0.4554, 0.859], ["Ta", 0.5591, 0.675, 0.7023], ["Ta", 0.1538, 0.8174, 0.705], ["O", 0.8492, 0.2413, 0.831], ["O", 0.5818, 0.9698, 0.5492], ["O", 0.9651, 0.6738, 0.3774], ["Al", 0.5792, 0.7611, 0.4001], ["O", 0.2159, 0.8052, 0.5619], ["O", 0.298, 0.7763, 0.8612], ["Ta", 0.2217, 0.2892, 0.459], ["O", 0.8008, 0.2171, 0.4973], ["O", 0.4307, 0.9984, 0.6228], ["O", 0.9813, 0.7279, 0.2568], ["O", 0.5805, 0.5473, 0.6635], ["O", 0.7096, 0.9459, 0.8218], ["O", 0.2542, 0.3136, 0.3905], ["O", 0.9802, 0.4536, 0.3507], ["Al", 0.6451, 0.5257, 0.3363], ["Al", 0.6092, 0.753, 0.8269], ["Ta", 0.3105, 0.9364, 0.8305], ["O", 0.0621, 0.5029, 0.2635], ["O", 0.4838, 0.2441, 0.718], ["Ta", 0.4022, 0.9573, 0.5545], ["Ta", 0.91, 0.0611, 0.3419], ["Al", 0.8985, 0.2553, 0.4403], ["O", 0.3812, 0.8394, 0.4856], ["O", 0.4209, 0.6125, 0.5594], ["O", 0.9645, 0.5794, 0.5248], ["O", 0.5924, 0.7575, 0.4642], ["Al", 0.3043, 0.6231, 0.8638], ["Ta", 0.1906, 0.3875, 0.6926], ["O", 0.0333, 0.1543, 0.8281], ["O", 0.4957, 0.7756, 0.2934], ["O", 0.0357, 0.2338, 0.3127], ["Al", 0.6636, 0.8142, 0.3023], ["Al", 0.3672, 0.4389, 0.5799], ["O", 0.8164, 0.8255, 0.2117], ["O", 0.7598, 0.3424, 0.5734], ["O", 0.9758, 0.3409, 0.6744], ["O", 0.5193, 0.0696, 0.8362], ["O", 0.7415, 0.708, 0.8288], ["O", 0.9935, 0.7057, 0.7453], ["O", 0.3472, 0.5558, 0.7043], ["O", 0.8129, 0.9754, 0.2819], ["O", 0.568, 0.8223, 0.6634], ["O", 0.4747, 0.6628, 0.8686], ["O", 0.8007, 0.5154, 0.3147], ["Ta", 0.009, 0.7299, 0.5754], ["O", 0.7281, 0.3971, 0.6604], ["Al", 0.1359, 0.0643, 0.8305], ["O", 0.8545, 0.169, 0.5892], ["O", 0.2683, 0.5258, 0.3315], ["O", 0.2512, 0.2196, 0.8766], ["Al", 0.764, 0.0677, 0.5365], ["Ta", 0.0507, 0.8558, 0.403], ["O", 0.5312, 0.6933, 0.7691], ["Al", 0.8049, 0.6708, 0.2448], ["Al", 0.3686, 0.4552, 0.356], ["O", 0.4097, 0.1192, 0.534], ["O", 0.0648, 0.3128, 0.4613], ["Ta", 0.6786, 0.1058, 0.7987], ["Al", 0.9764, 0.9591, 0.5006], ["O", 0.409, 0.2862, 0.4567], ["Ta", 0.0218, 0.6214, 0.3], ["O", 0.5078, 0.428, 0.8747], ["O", 0.8617, 0.4002, 0.4361], ["O", 0.7456, 0.2766, 0.7509], ["O", 0.6762, 0.1235, 0.6637], ["Al", 0.3517, 0.7197, 0.3303], ["Ta", 0.424, 0.6867, 0.497], ["Al", 0.5487, 0.2773, 0.4299], ["O", 0.0711, 0.3748, 0.7604], ["O", 0.4652, 0.4028, 0.3142], ["O", 0.6569, 0.4154, 0.388], ["Al", 0.6648, 0.4882, 0.6207], ["O", 0.2247, 0.2568, 0.7193], ["O", 0.2334, 0.9031, 0.4148], ["O", 0.8537, 0.142, 0.3909], ["O", 0.7239, 0.8724, 0.3644], ["O", 0.2071, 0.744, 0.3204], ["O", 0.4356, 0.8011, 0.39], ["O", 0.6359, 0.369, 0.4913], ["O", 0.0167, 0.8895, 0.5528], ["Al", 0.8869, 0.02, 0.7947], ["O", 0.721, 0.5337, 0.2047], ["Al", 0.0391, 0.32, 0.8247], ["O", 0.8397, 0.1018, 0.749], ["O", 0.3227, 0.5288, 0.462], ["O", 0.118, 0.0932, 0.4663], ["H", 0.7594, 0.4744, 0.1978], ["H", 0.8333, 0.8429, 0.1765], ["H", 0.4334, 0.3127, 0.2996], ["H", 0.8363, 0.9107, 0.2315], ["H", 0.2167, 0.284, 0.8823], ["H", 0.3545, 0.2831, 0.8722], ["H", 0.5849, 0.4564, 0.8521], ["H", 0.4953, 0.5104, 0.8765]]}, "structure_after_r2scan": {"lattice_angstrom": [[11.0, 0.0, 0.0], [-5.5, 9.526, 0.0], [0.0, 0.0, 27.125]], "sites_fractional": [["Mo", 0.2243, 0.7305, 0.0298], ["S", 0.8897, 0.3953, 0.9717], ["S", 0.8915, 0.3959, 0.0871], ["Mo", 0.3908, 0.0631, 0.031], ["S", 0.0573, 0.7301, 0.9724], ["S", 0.057, 0.7278, 0.0877], ["Mo", 0.2237, 0.2292, 0.0305], ["S", 0.891, 0.8956, 0.973], ["S", 0.8907, 0.8959, 0.0882], ["Mo", 0.3923, 0.5634, 0.0302], ["S", 0.0567, 0.2274, 0.9724], ["S", 0.0569, 0.2306, 0.0875], ["Mo", 0.5576, 0.8962, 0.0309], ["S", 0.2275, 0.5657, 0.9718], ["S", 0.2233, 0.5622, 0.0868], ["Mo", 0.5575, 0.3959, 0.0301], ["S", 0.2242, 0.0623, 0.9737], ["S", 0.2237, 0.0628, 0.0885], ["Mo", 0.7242, 0.7288, 0.0307], ["S", 0.3906, 0.3959, 0.9729], ["S", 0.3911, 0.3963, 0.0879], ["Mo", 0.8903, 0.0626, 0.0304], ["S", 0.5599, 0.7314, 0.9736], ["S", 0.5574, 0.7288, 0.0885], ["Mo", 0.724, 0.2292, 0.0299], ["S", 0.3922, 0.8983, 0.9731], ["S", 0.3898, 0.8953, 0.0883], ["Mo", 0.8907, 0.5622, 0.0296], ["S", 0.5565, 0.2287, 0.9726], ["S", 0.5585, 0.2303, 0.0879], ["Mo", 0.0577, 0.8955, 0.0307], ["S", 0.7234, 0.5627, 0.9723], ["S", 0.7246, 0.5617, 0.0875], ["Mo", 0.0571, 0.3956, 0.029], ["S", 0.7233, 0.0615, 0.9726], ["S", 0.7243, 0.0635, 0.088], ["O", 0.8007, 0.6039, 0.596], ["Ta", 0.7939, 0.2541, 0.6347], ["O", 0.6915, 0.4921, 0.7628], ["Ta", 0.7978, 0.3842, 0.512], ["Al", 0.0715, 0.3976, 0.3183], ["O", 0.6863, 0.6625, 0.2953], ["Al", 0.3909, 0.9147, 0.4294], ["O", 0.5233, 0.5795, 0.3773], ["O", 0.5305, 0.9768, 0.7487], ["O", 0.1925, 0.9753, 0.7013], ["Al", 0.8302, 0.4621, 0.3821], ["Al", 0.8855, 0.255, 0.7395], ["O", 0.2296, 0.8231, 0.7758], ["O", 0.007, 0.9666, 0.3649], ["Al", 0.4382, 0.281, 0.5257], ["O", 0.9323, 0.8042, 0.4622], ["O", 0.7455, 0.7503, 0.7233], ["Ta", 0.4837, 0.9231, 0.6827], ["O", 0.2967, 0.7725, 0.6923], ["O", 0.2236, 0.3654, 0.6309], ["O", 0.2669, 0.0774, 0.7963], ["O", 0.9573, 0.9009, 0.7943], ["O", 0.1521, 0.9248, 0.8693], ["O", 0.0454, 0.717, 0.647], ["O", 0.4999, 0.3878, 0.5828], ["Al", 0.6414, 0.34, 0.7266], ["O", 0.8316, 0.9757, 0.5127], ["O", 0.5077, 0.0951, 0.4266], ["Al", 0.2949, 0.134, 0.735], ["O", 0.2848, 0.3091, 0.5325], ["Ta", 0.814, 0.687, 0.7734], ["O", 0.1488, 0.4269, 0.8648], ["Ta", 0.5412, 0.6535, 0.7066], ["Ta", 0.1374, 0.7912, 0.7091], ["O", 0.831, 0.2188, 0.8355], ["O", 0.568, 0.9537, 0.5525], ["O", 0.9525, 0.6623, 0.3805], ["Al", 0.5641, 0.7456, 0.4039], ["O", 0.2026, 0.7893, 0.5647], ["O", 0.2753, 0.7499, 0.8667], ["Ta", 0.2068, 0.2736, 0.4626], ["O", 0.7858, 0.2008, 0.5006], ["O", 0.4149, 0.9784, 0.6268], ["O", 0.9626, 0.7076, 0.2577], ["O", 0.5648, 0.5278, 0.6669], ["O", 0.6906, 0.9244, 0.8264], ["O", 0.2408, 0.3012, 0.3943], ["O", 0.9666, 0.4415, 0.3547], ["Al", 0.632, 0.5132, 0.3392], ["Al", 0.5878, 0.731, 0.8315], ["Ta", 0.2904, 0.9097, 0.835], ["O", 0.045, 0.4864, 0.2673], ["O", 0.4678, 0.2224, 0.7213], ["Ta", 0.3884, 0.9424, 0.5581], ["Ta", 0.8949, 0.0468, 0.3453], ["Al", 0.8824, 0.2405, 0.4435], ["O", 0.3689, 0.8269, 0.489], ["O", 0.4067, 0.5966, 0.563], ["O", 0.9522, 0.5596, 0.5297], ["O", 0.577, 0.7398, 0.468], ["Al", 0.2815, 0.5958, 0.8751], ["Ta", 0.1733, 0.3628, 0.6967], ["O", 0.0128, 0.1279, 0.8325], ["O", 0.4811, 0.763, 0.2972], ["O", 0.0211, 0.22, 0.3164], ["Al", 0.6488, 0.8003, 0.3059], ["Al", 0.3525, 0.423, 0.5839], ["O", 0.8061, 0.8164, 0.2126], ["O", 0.7402, 0.3218, 0.5773], ["O", 0.9586, 0.3188, 0.6788], ["O", 0.4991, 0.0438, 0.8403], ["O", 0.7235, 0.6905, 0.8324], ["O", 0.9726, 0.6788, 0.7478], ["O", 0.331, 0.5292, 0.7097], ["O", 0.7981, 0.9604, 0.2853], ["O", 0.5527, 0.8017, 0.6677], ["O", 0.453, 0.6355, 0.8721], ["O", 0.7868, 0.5019, 0.3186], ["Ta", 0.9944, 0.7116, 0.5791], ["O", 0.7126, 0.3788, 0.6648], ["Al", 0.1209, 0.0444, 0.8333], ["O", 0.8403, 0.1538, 0.5927], ["O", 0.2538, 0.5123, 0.3351], ["O", 0.2461, 0.2101, 0.8738], ["Al", 0.7502, 0.0522, 0.5401], ["Ta", 0.0384, 0.8437, 0.407], ["O", 0.5161, 0.6798, 0.7725], ["Al", 0.7878, 0.6572, 0.2456], ["Al", 0.3547, 0.4411, 0.3589], ["O", 0.3963, 0.1046, 0.5378], ["O", 0.0481, 0.294, 0.4647], ["Ta", 0.6607, 0.0839, 0.8035], ["Al", 0.9638, 0.9423, 0.5049], ["O", 0.395, 0.2715, 0.46], ["Ta", 0.0057, 0.6069, 0.3029], ["O", 0.5048, 0.3939, 0.8573], ["O", 0.8462, 0.3853, 0.4399], ["O", 0.7298, 0.2561, 0.755], ["O", 0.6609, 0.1023, 0.6671], ["Al", 0.3361, 0.7062, 0.3338], ["Ta", 0.409, 0.6716, 0.5008], ["Al", 0.5361, 0.2645, 0.4334], ["O", 0.0536, 0.3478, 0.7651], ["O", 0.4526, 0.391, 0.3171], ["O", 0.6435, 0.4046, 0.392], ["Al", 0.6498, 0.4696, 0.6244], ["O", 0.2064, 0.2299, 0.7219], ["O", 0.2211, 0.8904, 0.418], ["O", 0.8371, 0.1275, 0.394], ["O", 0.7086, 0.8575, 0.3682], ["O", 0.1921, 0.7305, 0.323], ["O", 0.4208, 0.7866, 0.3938], ["O", 0.6213, 0.3548, 0.4951], ["O", 0.0031, 0.8734, 0.5578], ["Al", 0.8673, 0.9943, 0.7989], ["O", 0.6942, 0.5205, 0.2062], ["Al", 0.0206, 0.295, 0.8297], ["O", 0.82, 0.0777, 0.7537], ["O", 0.3059, 0.5141, 0.4659], ["O", 0.1051, 0.0765, 0.4701], ["H", 0.7291, 0.4606, 0.1958], ["H", 0.839, 0.8443, 0.1791], ["H", 0.4214, 0.3143, 0.2945], ["H", 0.8242, 0.8985, 0.2338], ["H", 0.216, 0.2782, 0.8797], ["H", 0.3477, 0.2678, 0.864], ["H", 0.5651, 0.4196, 0.8285], ["H", 0.5024, 0.4785, 0.8662]]}, "definitions": "The barrier for holes is the channel's valence edge less the insulator's, and that for electrons is the insulator's conduction edge less the channel's. By our own rule, the glass's valence edge passes over one filled level for every 20 anions, which in oxides usually puts it 0.2 to 0.7 eV under the highest, and with nitrogen can put it further. Its conduction edge passes over up to as many empty levels that are spread over fewer than ten atoms.", "run_times": ["r²SCAN and HSE06 on the channel in our DFT code, 2 runs (3 to 12 atoms): 8 to 30 s each on 16 vCPUs (AMD EPYC, Intel Xeon).", "melt, quench and vibrations of the glass with PET-MAD, 6 runs (110 atoms): 2,132 to 2,252 s each on 4 vCPUs (AMD EPYC).", "r²SCAN relaxation of the glass in our DFT code, 6 runs (110 atoms): 205 to 323 s each on 16 vCPUs (AMD EPYC, Intel Xeon).", "levels of the glass in our DFT code, once with HSE06 and twice with dielectric-dependent PBE0, 6 runs (110 atoms): 183 to 778 s each on 16 vCPUs (AMD EPYC, Intel Xeon).", "melt and quench of the film with PET-MAD, 16 runs (128 atoms): 789 to 2,928 s each on 4 vCPUs (AMD EPYC, Intel Xeon).", "relaxation of the sheet on the film with PET-MAD and D3, 16 runs (164 atoms): 311 to 569 s each on 4 vCPUs (AMD EPYC).", "r²SCAN+rVV10 relaxation of the stack in our DFT code, 16 runs (164 atoms): 71 to 203 s each on 16 vCPUs (AMD EPYC, Intel Xeon)."]}